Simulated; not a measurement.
{"formula": "La2CoRh3As4", "space_group": "P-4m2", "property": "magnetic ground state among collinear orders", "method": {"name": "r²SCAN", "program": "dft", "known_error": "On metals of V to Ni other than oxides and halides in our tests, it told rightly whether a magnet has a net moment or is an antiferromagnet in 82 of 96, made strong magnets' net moments 14% too large on average, and gave moments to 13 of 22 that have no magnetic order. Its competing phases and elements may have used any of our builds. Put on one zero, their energies agreed within 0.13 meV per atom in nine of ten, but about one magnetic run in fifty ended in another state."}, "notes": ["The moments are spins alone, and a site's is that within a sphere whose radius is about 0.4 of its atom's shortest bond.", "r²SCAN puts the magnetic metals Cr, Fe and Co too low in energy beside many of their compounds, so one that has been made can seem unstable, most of all where that element is among its competing phases.", "Plain r²SCAN's moments in the antiferromagnetic metals that we tested were about right where the measured ones are large, but 1 to 2 μB too high where those are about 2 μB or less. Plain r²SCAN also gives moments, small or large, to many metals that have no magnetic order."], "caution": "Some of these results are doubtful; see the notes after them.", "structure": {"cell": {"a": 4.34, "c": 9.783}, "sites": [["La", "2g", 0, 0.5, 0.2521], ["Co", "1a", 0, 0, 0], ["Rh", "1b", 0.5, 0.5, 0], ["Rh", "2g", 0, 0.5, 0.6168], ["As", "1c", 0.5, 0.5, 0.5], ["As", "1d", 0, 0, 0.5], ["As", "2g", 0, 0.5, 0.8722]], "relaxed_in": "r²SCAN", "starting_structure": "a calculated one from the Alexandria database"}, "values": {"magnetic_order": "antiferromagnetic", "kind_of_order_is_decided_in_this_method": true, "net_moment_μB_per_formula_unit": 0.0, "site_moments_μB": {"Co": [1.59, -1.59]}, "list_of_orders": [{"order": "spins opposed in all of the Co–Co pairs at 4.35 Å and half at 9.72 Å", "energy_meV_per_magnetic_atom": -6.1}, {"order": "the ground state's order (spins opposed in all of the Co–Co pairs at 4.35 Å and all at 9.72 Å)", "energy_meV_per_magnetic_atom": -5.3}, {"order": "spins opposed in all of the Co–Co pairs at 4.35 Å and none at 9.72 Å", "energy_meV_per_magnetic_atom": -3.6}, {"order": "parallel spins", "energy_meV_per_magnetic_atom": 0}]}, "ground_state": {"method": "r²SCAN", "program": "dft", "energy_above_hull_meV_per_atom": 33}, "notes_on_the_results": {"notes": ["By their coarse meshes of k-points, the list's energies can be several meV off.", "Spins are opposed in all of the Co–Co pairs at 4.34 Å and in none at 6.14 Å. The spins form alternating (111) layers, 2.9 Å apart.", "This is the lowest state found from nine collinear starts. The list's distances and energies, per Co, are from rougher runs with fewer k-points, on the structure relaxed from parallel spins. With the two compared states relaxed and with the full k-points, this state lies 18.3 meV per Co below parallel spins. The order that is lowest in the list ends 1.4 meV per Co above this one. The list leaves out further states, from +8.6 up."]}}